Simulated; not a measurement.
{"formula": "MnO2", "space_group": "P4_2/m", "property": "magnetic ordering temperature, exchange couplings and magnons", "method": {"name": "r²SCAN+U (U = 1.7 eV on Mn) fit to collinear orders' energies, with a classical Monte Carlo", "program": "The DFT code and UppASD 6.0.2", "known_error": "On oxides and fluorides with a U it was mostly too low, and came within a quarter of the measured ordering temperature for 7 of 9 in our first test but only 1 of 11 in a second, where it gave 0.1 to 2 times the measured one, and it was far too high for a ferromagnetic iodide."}, "notes": ["The couplings are from the energies of collinear orders, with the relaxed crystal held. 31 runs were made, in cells of up to 54 atoms. The k-meshes have 48 to 112 points.", "The magnons are from linear spin-wave theory without anisotropy.", "The Curie–Weiss temperature is much rougher than an ordering temperature, and can have the wrong sign where couplings compete.", "A coupling's neighbours are the number of such pairs that an atom of its first site has, on average.", "With the same couplings, quantum spins S would have mean-field and Curie–Weiss temperatures (S + 1)/S times as large as these classical ones.", "With a U the couplings and magnons may still be too strong. Classical spins order too low, which can hide that in the temperature.", "An element's sites are numbered as they come in the structure.", "The remaining notes are on the crystal's structure and ground state.", "In our tests on oxides, the gap in r²SCAN with a U missed measured ones by 0.5 eV on average, and was about as often too wide as too narrow.", "r²SCAN+U can choose the wrong magnetic order, or give one to a crystal that really has none."], "caution": "The crystal's structure or ground state is in some doubt; see the notes after the results.", "structure": {"cell": {"a": 9.344, "c": 2.864}, "sites": [["Mn", "2c", 0, 0.5, 0], ["Mn", "4j", 0.2341, 0.0175, 0], ["O", "4j", 0.0842, 0.1525, 0], ["O", "4j", 0.1121, 0.6703, 0], ["O", "4j", 0.4049, 0.9051, 0]], "relaxed_in": "r²SCAN+U (U = 1.7 eV on Mn)", "starting_structure": "a calculated one from the Materials Project"}, "values": {"neel_temperature_K": 90, "mean_field_temperature_K": 145, "curie_weiss_temperature_K": 35, "model_keeps_the_order": true, "magnon_bandwidth_meV": 38, "fastest_magnon_speed_km_per_s": 3.1, "mean_spins_with_what_they_induce_μB": {"Mn1": 3.0, "Mn2": 3.0}, "chief_couplings": [{"pair": "Mn1–Mn1", "distance_Å": 2.86, "neighbours": 2, "spins": "parallel", "J_meV": 8.2}, {"pair": "Mn1–Mn1", "distance_Å": 5.73, "neighbours": 2, "spins": "parallel", "J_meV": -2.0}, {"pair": "Mn2–Mn2", "distance_Å": 2.86, "neighbours": 2, "spins": "parallel", "J_meV": 3.2}, {"pair": "Mn2–Mn2", "distance_Å": 3.42, "neighbours": 4, "spins": "opposed", "J_meV": -5.6}, {"pair": "Mn2–Mn2", "distance_Å": 4.39, "neighbours": 1, "spins": "parallel", "J_meV": -0.18}, {"pair": "Mn2–Mn2", "distance_Å": 5.24, "neighbours": 2, "spins": "parallel", "J_meV": -0.21}, {"pair": "Mn2–Mn2", "distance_Å": 5.3, "neighbours": 4, "spins": "opposed", "J_meV": -0.25}, {"pair": "Mn2–Mn2", "distance_Å": 5.73, "neighbours": 2, "spins": "parallel", "J_meV": -0.9}, {"pair": "Mn2–Mn2", "distance_Å": 5.74, "neighbours": 2, "spins": "parallel", "J_meV": -0.9}, {"pair": "Mn1–Mn2", "distance_Å": 2.87, "neighbours": 4, "spins": "parallel", "J_meV": 5.6}, {"pair": "Mn1–Mn2", "distance_Å": 4.97, "neighbours": 4, "spins": "parallel", "J_meV": 1.0}, {"pair": "Mn1–Mn2", "distance_Å": 5.01, "neighbours": 2, "spins": "opposed", "J_meV": -0.14}, {"pair": "Mn1–Mn2", "distance_Å": 5.31, "neighbours": 2, "spins": "opposed", "J_meV": 0.18}, {"pair": "Mn1–Mn2", "distance_Å": 5.77, "neighbours": 4, "spins": "opposed", "J_meV": 0.22}, {"pair": "Mn1–Mn2", "distance_Å": 6.03, "neighbours": 4, "spins": "opposed", "J_meV": 0.31}]}, "measured": ["Measured on MnO2 (phase not stated): Curie-Weiss temperature -480 K.", "Measured on MnO2 (pyrolusite (beta, rutile type), P42/mnm): Néel temperature 92 K (helical antiferromagnetic structure).", "Measured on MnO2 (pyrolusite, P42/mnm): Néel temperature 90 K.", "Measured on MnO2 (phase not stated): Néel temperature 92 K."], "ground_state": {"method": "r²SCAN+U", "program": "dft", "energy_above_hull_meV_per_atom": 27, "magnetic_order": "antiferromagnetic"}, "notes_on_the_results": {"notes": ["They are fitted to E = −Σ J e·e over pairs of unit vectors, so a positive J favours parallel spins. There are 20 couplings, out to 7.4 Å, which take in those of longer bonds. Of the couplings, 5 are too small to tell from none, and taken as none. The fit misses the energies by 0.13 meV per spin, where those energies span 33 meV per spin.", "All of one atom's couplings add up to: Mn1 +37.0, Mn2 +37.9 meV. In such a sum each counts as positive where it favours this order. In the model, parallel spins lie 14 meV per spin above this order, with the structure held.", "In the model this order is stable against every small turn, so no spiral, canting or other order lies lower.", "The remaining notes are on the crystal's structure and ground state.", "The crystal lies 27 meV per atom above another structure of this formula, a measured one (COD 1514234) in space group P4_2/mnm."]}, "run_times": {"this_property": ["r²SCAN+U single point, 23 runs (spin-polarised): from 29 s (18 atoms, 112 k-points) to 7.3 min (36 atoms, 72 k-points) on 4 vCPUs, summing to 53 min.", "r²SCAN+U single point, 8 runs (54 atoms, 48 k-points, spin-polarised): 1.8 to 6.0 min each on 16 vCPUs (Intel Xeon), summing to 26 min.", "UppASD, classical Heisenberg Monte Carlo temperature scan with the model's ground state and spin waves (6 spins and 78 couplings per cell, supercells of some thousands of spins): 34 s on 16 vCPUs (AMD EPYC).", "Together these used 11 vCPU-hours."]}}